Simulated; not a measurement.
{"formula": "AlP", "space_group": "P6_3mc", "property": "shifts of the vibrations at Γ with pressure", "method": {"name": "harmonic modes at Γ, from force constants by perturbation theory in r²SCAN, in cells with 2% less and more volume, with the shape and atoms relaxed", "program": "The DFT code, with our own scripts for the modes and their slopes", "known_error": "In our tests on 14 insulators without moments, half of 62 measured slopes, all under 10 cm⁻¹ per GPa, were met within 0.4, and nine in ten within 1.1."}, "notes": ["A Grüneisen parameter is −d ln ν/d ln V, and a slope is that times the frequency over the bulk modulus, both at zero pressure and 0 K.", "In our tests, two codes' Grüneisen parameters differed by up to 0.15 for lines above 170 cm⁻¹, and mostly by up to 0.4 for those from 90 to 150, and none under 90 was compared. For a line near 90 cm⁻¹ that pressure softens fast, they were −5.9 and −4.4.", "Polar modes are taken at their transverse frequencies.", "The remaining notes are on the crystal's structure and ground state.", "The gap in r²SCAN is typically 20 to 30% too narrow, by our tests."], "values": {"highest_mode_slope_cm-1_per_GPa": 5.9, "highest_mode_gruneisen_parameter": 1.21, "least_gruneisen_parameter_of_modes_from_50_cm-1": -1.3, "modes": [{"frequency_cm-1": 112, "symmetry": "E2", "allowed_in": "Raman", "gruneisen_parameter": -1.3, "slope_cm-1_per_GPa": -1.6, "kinetic_energy_and_motion": "P 53%, Al 47%"}, {"frequency_cm-1": 347, "symmetry": "B1", "allowed_in": "neither Raman nor infrared", "gruneisen_parameter": 0.45, "slope_cm-1_per_GPa": 1.7, "kinetic_energy_and_motion": "P 68%, Al 32%"}, {"frequency_cm-1": 400, "symmetry": "B1", "allowed_in": "neither Raman nor infrared", "gruneisen_parameter": 1.51, "slope_cm-1_per_GPa": 6.7, "kinetic_energy_and_motion": "Al 68%, P 32%"}, {"frequency_cm-1": 421, "symmetry": "E2", "allowed_in": "Raman", "gruneisen_parameter": 1.46, "slope_cm-1_per_GPa": 6.8, "kinetic_energy_and_motion": "Al 53%, P 47%; stretches Al–P"}, {"frequency_cm-1": 433, "symmetry": "A1", "allowed_in": "Raman and infrared", "gruneisen_parameter": 1.24, "slope_cm-1_per_GPa": 5.9, "kinetic_energy_and_motion": "Al 53%, P 47%; stretches Al–P"}, {"frequency_cm-1": 438, "symmetry": "E1", "allowed_in": "Raman and infrared", "gruneisen_parameter": 1.21, "slope_cm-1_per_GPa": 5.9, "kinetic_energy_and_motion": "Al 53%, P 47%; stretches Al–P"}], "bulk_modulus_GPa": 90, "percent_change_of_axes_for_1_percent_of_volume": {"a": 0.34, "c": 0.33}}, "measured": ["Measured on AlP (F-43m): bulk modulus 95 GPa."], "structure": {"cell": {"a": 3.868, "c": 6.35}, "sites": [["Al", "2b", "1/3", "2/3", 0], ["P", "2b", "1/3", "2/3", 0.3748]], "relaxed_in": "r²SCAN", "starting_structure": "a calculated one from the Alexandria database"}, "ground_state": {"method": "r²SCAN", "program": "dft", "energy_above_hull_meV_per_atom": 5, "magnetic_order": "none"}, "notes_on_the_results": {"notes": ["A separate calculation of its harmonic spectrum, by frozen waves, found no imaginary mode at its own wavevectors.", "The remaining notes are on the crystal's structure and ground state.", "The crystal lies 5 meV per atom above another structure of this formula, a measured one (COD 9008831) in space group F-43m."]}, "run_times": {"this_property": ["r²SCAN relaxation in a fixed cell, 5 runs (4 atoms, 600 k-points): from 6 s (1 step) to 11 s (3 steps) on 4 vCPUs (AMD EPYC), summing to 41 s.", "r²SCAN DFPT Γ-point phonons with their ground state, 3 runs (4 atoms, 245 k-points): 6 to 7 s each on 4 vCPUs (AMD EPYC), summing to 20 s.", "Together these used 4.1 vCPU-minutes."]}}